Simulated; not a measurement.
{"series": "Wurtzites with 8 Y on cation sites, in a cell of 48 formula units, as a film at -3% strain", "what_changes": "the host", "about": "These values are gathered from the members' own records, and the series may have further members that aren't given here. A pair of members is compared in the methods that have both. The methods disagree on it if two put it in opposite orders, each by more than any stated margin, and it's otherwise too close to tell if one is within that margin. Signs are counted likewise. A percentage is null where the mean size is within the margin. Agreement between methods doesn't show that they're right.", "quantities": [{"quantity": "the wurtzite phase's gap, in eV", "methods_and_checks": ["DFT, from structures that the learned potential PET-MAD proposed. Each semilocal functional has its own relaxations, and any other method is a single point on those of r²SCAN+rVV10. A film is a bulk cell, strained from its own composition's stress-free wurtzite phase. The gap counts a defect's level. The nearest checks against measurements follow. The HSE06 gap, against AlScN, AlBN, AlYN and ZnMgO films: 12% off on 13 values (mark 10%); the changes are 39% off; 7 of 8 go the right way. This missed our marks."], "members": [{"member": "AlN", "r²SCAN+rVV10": 3.94, "r²SCAN": 3.96, "PBEsol": 3.3, "LDA": 3.48, "HSE06": 4.7}, {"member": "GaN", "r²SCAN+rVV10": 2.37, "r²SCAN": 2.39, "PBEsol": 1.92, "LDA": 2.09, "HSE06": 3.28}, {"member": "Al0.75Sc0.25N", "r²SCAN+rVV10": 3.42, "r²SCAN": 3.45, "PBEsol": 3.01, "LDA": 2.98, "HSE06": 4.28}, {"member": "Al0.67Sc0.33N", "r²SCAN+rVV10": 3.25, "r²SCAN": 3.28, "PBEsol": 2.84, "LDA": 2.81, "HSE06": 4.11}], "agreement": {"margin": 0.03, "all methods": {"on_each_member's_sign": {"agree": 4, "disagree": 0}, "on_each_pair's_order": {"agree": 6, "disagree": 0}}, "r²SCAN against r²SCAN+rVV10": {"on_each_member's_sign": {"agree": 4, "disagree": 0}, "on_each_pair's_order": {"agree": 6, "disagree": 0}, "mean_difference": 0.025, "mean_absolute_difference_as_percent_of_the_mean_size": 0.8, "mean_absolute_difference_in_changes_between_members_as_percent_of_their_mean_size": 0.8}, "PBEsol against r²SCAN+rVV10": {"on_each_member's_sign": {"agree": 4, "disagree": 0}, "on_each_pair's_order": {"agree": 6, "disagree": 0}, "mean_difference": -0.478, "mean_absolute_difference_as_percent_of_the_mean_size": 14.7, "mean_absolute_difference_in_changes_between_members_as_percent_of_their_mean_size": 15.0}, "LDA against r²SCAN+rVV10": {"on_each_member's_sign": {"agree": 4, "disagree": 0}, "on_each_pair's_order": {"agree": 6, "disagree": 0}, "mean_difference": -0.405, "mean_absolute_difference_as_percent_of_the_mean_size": 12.5, "mean_absolute_difference_in_changes_between_members_as_percent_of_their_mean_size": 11.1}, "HSE06 against r²SCAN+rVV10": {"on_each_member's_sign": {"agree": 4, "disagree": 0}, "on_each_pair's_order": {"agree": 6, "disagree": 0}, "mean_difference": 0.848, "mean_absolute_difference_as_percent_of_the_mean_size": 26.1, "mean_absolute_difference_in_changes_between_members_as_percent_of_their_mean_size": 9.2}}}, {"quantity": "the barrier to uniform reversal by the layered hexagonal structure, in meV per formula unit", "methods_and_checks": ["DFT, from structures that the learned potential PET-MAD proposed. Each semilocal functional has its own relaxations, and any other method is a single point on those of r²SCAN+rVV10. A film is a bulk cell, strained from its own composition's stress-free wurtzite phase. A barrier is its top over the starting state, so it leaves out the larger climb from any lower structure on the way. Barriers have no measured values. The nearest checks against measurements follow, for r²SCAN+rVV10. The steepest slope of a uniform reversal's energy against its polarisation, in stress-free cells, against alloy films' coercive fields: 4.0 times as large on 9 values (mark 50%). This missed our marks. In clamped AlScN it's 6 times. Films switch by nuclei and moving walls. That slope's relative changes, against those of coercive fields: the changes are 39% off; 12 of 14 go the right way. This met our marks."], "members": [{"member": "AlN", "r²SCAN+rVV10": 574.8, "r²SCAN": 564.4, "PBEsol": 546.3, "LDA": 565.3, "HSE06": 565.0}, {"member": "GaN", "r²SCAN+rVV10": 551.1, "r²SCAN": 531.0, "PBEsol": 520.5, "LDA": 548.5, "HSE06": 539.1}, {"member": "Al0.75Sc0.25N", "r²SCAN+rVV10": 422.1, "r²SCAN": 433.4, "PBEsol": 365.3, "LDA": 360.7, "HSE06": 420.8}, {"member": "Al0.67Sc0.33N", "r²SCAN+rVV10": 328.6, "r²SCAN": 351.0, "PBEsol": 270.3, "LDA": 255.9, "HSE06": 335.4}], "agreement": {"margin": 2.0, "all methods": {"on_each_member's_sign": {"agree": 4, "disagree": 0}, "on_each_pair's_order": {"agree": 6, "disagree": 0}}, "r²SCAN against r²SCAN+rVV10": {"on_each_member's_sign": {"agree": 4, "disagree": 0}, "on_each_pair's_order": {"agree": 6, "disagree": 0}, "mean_difference": 0.8, "mean_absolute_difference_as_percent_of_the_mean_size": 3.4, "mean_absolute_difference_in_changes_between_members_as_percent_of_their_mean_size": 17.2}, "PBEsol against r²SCAN+rVV10": {"on_each_member's_sign": {"agree": 4, "disagree": 0}, "on_each_pair's_order": {"agree": 6, "disagree": 0}, "mean_difference": -43.6, "mean_absolute_difference_as_percent_of_the_mean_size": 9.3, "mean_absolute_difference_in_changes_between_members_as_percent_of_their_mean_size": 13.3}, "LDA against r²SCAN+rVV10": {"on_each_member's_sign": {"agree": 4, "disagree": 0}, "on_each_pair's_order": {"agree": 6, "disagree": 0}, "mean_difference": -36.6, "mean_absolute_difference_as_percent_of_the_mean_size": 7.8, "mean_absolute_difference_in_changes_between_members_as_percent_of_their_mean_size": 30.2}, "HSE06 against r²SCAN+rVV10": {"on_each_member's_sign": {"agree": 4, "disagree": 0}, "on_each_pair's_order": {"agree": 6, "disagree": 0}, "mean_difference": -4.08, "mean_absolute_difference_as_percent_of_the_mean_size": 1.6, "mean_absolute_difference_in_changes_between_members_as_percent_of_their_mean_size": 7.5}}}, {"quantity": "the barrier on the lowest free path found, in meV per formula unit", "methods_and_checks": ["DFT, from structures that the learned potential PET-MAD proposed. Each semilocal functional has its own relaxations, and any other method is a single point on those of r²SCAN+rVV10. A film is a bulk cell, strained from its own composition's stress-free wurtzite phase. A barrier is its top over the starting state, so it leaves out the larger climb from any lower structure on the way. On a free path the rows of atoms needn't reverse in step, so its barrier depends on the cell's size. The main method is r²SCAN+rVV10. The other methods have only the saddle that is highest in the main one. Barriers have no measured values. The nearest checks against measurements follow, for r²SCAN+rVV10. The steepest slope of a uniform reversal's energy against its polarisation, in stress-free cells, against alloy films' coercive fields: 4.0 times as large on 9 values (mark 50%). This missed our marks. In clamped AlScN it's 6 times. Films switch by nuclei and moving walls. That slope's relative changes, against those of coercive fields: the changes are 39% off; 12 of 14 go the right way. This met our marks."], "members": [{"member": "AlN", "r²SCAN+rVV10": 63.7, "r²SCAN": 59.3, "PBEsol": 63.7, "LDA": 67.1, "HSE06": 59.2}, {"member": "GaN", "r²SCAN+rVV10": 99.0, "r²SCAN": 92.8, "PBEsol": 93.1, "LDA": 100.0, "HSE06": 90.4}, {"member": "Al0.75Sc0.25N", "r²SCAN+rVV10": 53.2, "r²SCAN": 48.4, "PBEsol": 51.2, "LDA": 54.7, "HSE06": 45.5}, {"member": "Al0.67Sc0.33N", "r²SCAN+rVV10": 57.8, "r²SCAN": 55.3, "PBEsol": 54.8, "LDA": 56.7, "HSE06": 53.5}], "agreement": {"margin": 2.0, "all methods": {"on_each_member's_sign": {"agree": 4, "disagree": 0}, "on_each_pair's_order": {"agree": 5, "disagree": 0, "too_close_to_tell": 1}}, "r²SCAN against r²SCAN+rVV10": {"on_each_member's_sign": {"agree": 4, "disagree": 0}, "on_each_pair's_order": {"agree": 6, "disagree": 0}, "mean_difference": -4.48, "mean_absolute_difference_as_percent_of_the_mean_size": 6.5, "mean_absolute_difference_in_changes_between_members_as_percent_of_their_mean_size": 8.0}, "PBEsol against r²SCAN+rVV10": {"on_each_member's_sign": {"agree": 4, "disagree": 0}, "on_each_pair's_order": {"agree": 6, "disagree": 0}, "mean_difference": -2.73, "mean_absolute_difference_as_percent_of_the_mean_size": 4.0, "mean_absolute_difference_in_changes_between_members_as_percent_of_their_mean_size": 13.0}, "LDA against r²SCAN+rVV10": {"on_each_member's_sign": {"agree": 4, "disagree": 0}, "on_each_pair's_order": {"agree": 5, "disagree": 0, "too_close_to_tell": 1}, "mean_difference": 1.2, "mean_absolute_difference_as_percent_of_the_mean_size": 2.6, "mean_absolute_difference_in_changes_between_members_as_percent_of_their_mean_size": 9.8}, "HSE06 against r²SCAN+rVV10": {"on_each_member's_sign": {"agree": 4, "disagree": 0}, "on_each_pair's_order": {"agree": 6, "disagree": 0}, "mean_difference": -6.27, "mean_absolute_difference_as_percent_of_the_mean_size": 9.2, "mean_absolute_difference_in_changes_between_members_as_percent_of_their_mean_size": 11.2}}}, {"quantity": "the polarisation that reverses by the layered hexagonal structure, in μC/cm²", "methods_and_checks": ["DFT, from structures that the learned potential PET-MAD proposed. Each semilocal functional has its own relaxations, and any other method is a single point on those of r²SCAN+rVV10. A film is a bulk cell, strained from its own composition's stress-free wurtzite phase. The nearest checks against measurements follow, for r²SCAN+rVV10. The polarisation, against the remanent one of AlScN, AlBN, AlYN, AlGdN, GaScN and ZnMgO films: 7% off on 15 values (mark 10%); the changes are 37% off; 6 of 6 go the right way. This met our marks."], "members": [{"member": "AlN", "r²SCAN+rVV10": 136.5, "r²SCAN": 136.1, "PBEsol": 135.8, "LDA": 138.1}, {"member": "GaN", "r²SCAN+rVV10": 135.1, "r²SCAN": 134.2, "PBEsol": 134.8, "LDA": 137.7}, {"member": "Al0.75Sc0.25N", "r²SCAN+rVV10": 119.0, "r²SCAN": 119.2, "PBEsol": 117.7, "LDA": 118.8}, {"member": "Al0.67Sc0.33N", "r²SCAN+rVV10": 111.1, "r²SCAN": 111.9, "PBEsol": 109.0, "LDA": 109.0}], "agreement": {"margin": 0.3, "all methods": {"on_each_member's_sign": {"agree": 4, "disagree": 0}, "on_each_pair's_order": {"agree": 6, "disagree": 0}}, "r²SCAN against r²SCAN+rVV10": {"on_each_member's_sign": {"agree": 4, "disagree": 0}, "on_each_pair's_order": {"agree": 6, "disagree": 0}, "mean_difference": -0.075, "mean_absolute_difference_as_percent_of_the_mean_size": 0.5, "mean_absolute_difference_in_changes_between_members_as_percent_of_their_mean_size": 6.2}, "PBEsol against r²SCAN+rVV10": {"on_each_member's_sign": {"agree": 4, "disagree": 0}, "on_each_pair's_order": {"agree": 6, "disagree": 0}, "mean_difference": -1.1, "mean_absolute_difference_as_percent_of_the_mean_size": 0.9, "mean_absolute_difference_in_changes_between_members_as_percent_of_their_mean_size": 6.5}, "LDA against r²SCAN+rVV10": {"on_each_member's_sign": {"agree": 4, "disagree": 0}, "on_each_pair's_order": {"agree": 6, "disagree": 0}, "mean_difference": 0.475, "mean_absolute_difference_as_percent_of_the_mean_size": 1.3, "mean_absolute_difference_in_changes_between_members_as_percent_of_their_mean_size": 17.2}}}]}